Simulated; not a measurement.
{"formula": "Lu2Ru0.25Sn1.75O7", "space_group": "Fd-3m", "property": "random alloy", "of": {"alloy": "Lu2(Ru1-xSnx)2O7", "x": 0.875}, "method": {"name": "r²SCAN on a special quasirandom cell of 88 atoms, at 0 K and without the entropy of mixing; the gap is HSE06's without spin–orbit coupling, from that cell's highest filled level to its lowest empty one", "program": "The DFT code, and icet 4.0 for the arrangement", "known_error": "In our one test on a magnet of a 4d or 5d metal HSE06's gap was about 2 eV wider than the measured one, and in 44 magnetic insulators of 3d metals it missed by 0.7 eV on average."}, "notes": ["The gap is that of one small arrangement, whose outermost levels may lie on a few atoms, so it can differ in a larger cell.", "In our tests two codes' mixing energies differed by up to 1.3 meV per atom, which here would be 0.07 eV in the interaction parameter.", "Without a U, r²SCAN's gap in a compound with moments on an open d shell can be several times too narrow, or missing.", "HSE06 can hold up the moments of an open d shell, and open a false gap in a compound that is really a metal, or make a real gap far too wide.", "r²SCAN can choose the wrong magnetic order for an end member, or give one to a crystal that really has none.", "Spin–orbit coupling is left out, though it is strong on Ru, and can change or remove the moments, and with them the order and any gap.", "The cell holds only 2 Ru atoms, so it is a rough stand-in for a random alloy.", "The distances are means over each shared site's 6 nearest atoms."], "values": {"band_gap_eV": 2.65, "mixing_energy_meV_per_atom": 2.9, "interaction_parameter_eV_per_shared_site": 0.146, "formation_energy_eV_per_atom": -2.743, "net_spin_moment_μB_per_atom": 0.0, "mean_sizes_of_spin_moments_in_atomic_spheres_μB": {"Ru": 1.24}, "density_g_per_cm3": 8.53, "volume_Å3_per_atom": 12.3, "volume_above_vegards_law_percent": 0.0, "mean_nearest_neighbour_distances_Å": {"Ru–O": 2.0, "Sn–O": 2.04}}, "structure": {"origin_choice": 2, "cell": {"a": 10.269}, "sites": [["Lu", "16c", 0, 0, 0], [{"Ru": 0.125, "Sn": 0.875}, "16d", 0.5, 0.5, 0.5], ["O", "8a", 0.125, 0.125, 0.125], ["O", "48f", 0.4098, 0.125, 0.125]], "relaxed_in": "r²SCAN", "starting_structure": "one between the relaxed Lu2Ru2O7 and Lu2Sn2O7, both begun in the structure of Lu2Ru2O7, which is a calculated one from the Materials Project"}, "ground_state": {"method": "r²SCAN", "program": "dft", "energy_above_hull_meV_per_atom": 3}, "notes_on_the_results": {"notes": ["The cell's spins were started in the antiferromagnetic order that was found for Lu2Ru2O7. No other start was tried, so a lower state may exist, and a real alloy's spins may be disordered. The mixing energy is taken from each end member's own lowest state, which for Lu2Sn2O7 has no moments.", "The structure is the supercell's average, in Lu2Ru2O7's symmetry, and the atoms lie up to 0.05 Å from its sites. A learned potential took the relaxation's first steps, and DFT finished it.", "The formation energy is relative to hcp Lu (ferromagnetic in r²SCAN, unlike the real metal; the moments lower that metal by about 25 meV per Lu atom), hcp Ru, grey Sn and O₂ molecules."]}, "run_times": {"this_property": ["r²SCAN single point, 4 runs (22 atoms): from 10 s (5×5×5 k-mesh, light settings) to 20 s (128 k-points, spin-polarised, light settings) on 4 vCPUs (AMD EPYC), summing to 62 s.", "r²SCAN single point, 10 runs (spin-polarised): from 8 s (22 atoms, 5×5×5 k-mesh, light settings) to 67 s (44 atoms, 245 k-points) on 16 vCPUs (AMD EPYC), summing to 4.5 min.", "r²SCAN relaxation, 3 runs (spin-polarised): from 13 s (22 atoms, 6×6×6 k-mesh, 5 steps) to 1.7 min (44 atoms, 72 k-points, 6 steps) on 16 vCPUs (AMD EPYC), summing to 3.1 min.", "r²SCAN single point with band energies, 2 runs (44 atoms, 72 k-points, spin-polarised): 51 s (bands at 8 k-points) and 97 s (bands at 48 k-points) on 16 vCPUs (AMD EPYC).", "The learned potential PET-MAD, first guess at the structure, which DFT may not use (22 atoms): 9 s on 4 vCPUs (AMD EPYC).", "r²SCAN single point, 2 runs (22 atoms): 19 s (5×5×5 k-mesh) and 34 s (4×4×4 k-mesh, spin-polarised) on 4 vCPUs (Intel Xeon).", "r²SCAN single point (88 atoms, 45 k-points, spin-polarised): 13 min on 16 vCPUs (Intel Xeon).", "r²SCAN relaxation (22 atoms, 4×4×4 k-mesh, 4 steps): 36 s on 4 vCPUs (Intel Xeon).", "r²SCAN relaxation (88 atoms, 3×3×3 k-mesh, spin-polarised, 5 steps): 8.5 min on 16 vCPUs (Intel Xeon).", "r²SCAN single point with band energies, 2 runs (22 atoms, 4×4×4 k-mesh): 17 s (bands at 2 k-points) and 22 s (bands at 20 k-points) on 4 vCPUs (Intel Xeon).", "r²SCAN single point with band energies, 2 runs (88 atoms, 45 k-points, spin-polarised): 9.3 min (bands at 39 k-points) and 13 min (bands at 22 k-points) on 16 vCPUs (Intel Xeon).", "The learned potential PET-OMat, relaxations of the shaken end members, with the choice of their supercell (88 atoms): 24 s on 4 vCPUs (Intel Xeon).", "icet and the learned potential PET-OMat, search for a special quasirandom structure, and its relaxation to start DFT from (88 atoms): 29 s on 4 vCPUs (Intel Xeon).", "HSE06 single point with band energies (88 atoms, 8 k-points, bands at 1 k-point, spin-polarised): 15 min on 32 vCPUs (Intel Xeon).", "Together these used 23 vCPU-hours.", "Its runs, timed or not, include those on its pure end members."]}}